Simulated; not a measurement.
{"formula": "MgCo2Si", "space_group": "P4/mmm", "property": "magnetocrystalline anisotropy and orbital moments", "method": {"name": "r²SCAN with spin–orbit coupling, in the projected form, by second variation, summed by tetrahedra", "program": "dft", "known_error": "On 20 ferromagnetic metals in our tests, given their measured structures and orders, it had the measured easy direction for 16 and the anisotropy constant within a factor of two for 10, but another order can reverse its sign. r²SCAN has no unique form for spins that can tilt. On 60 random magnets with small cells, in the DFT code but with smearing, older PAW data and coarser k-meshes, the spin–orbit part in its multicollinear form, which we trust less, differed from the projected form's by a median of 21%, and had the other sign for 6. In the projected form, second variation came within 10% of self-consistent runs for 56 of the 58 of those that had both."}, "notes": ["The anisotropy is for 0 K, and includes the dipolar energy. We haven't tested the orbital moments against measurements.", "The remaining notes are on the crystal's structure and ground state.", "r²SCAN puts the magnetic metals Cr, Fe and Co too low in energy beside many of their compounds, so one that has been made can seem unstable, most of all where that element is among its competing phases.", "r²SCAN can give a metal moments that are too large, or that the real one lacks, and can choose the wrong order."], "structure": {"cell": {"a": 2.782, "c": 6.083}, "sites": [["Mg", "1a", 0, 0, 0], ["Co", "2h", 0.5, 0.5, 0.288], ["Si", "1b", 0, 0, 0.5]], "relaxed_in": "r²SCAN", "starting_structure": "a calculated one from the Alexandria database"}, "values": {"anisotropy_constant_MJ_per_m3": 0.14, "anisotropy_energy_meV_per_magnetic_atom": 0.02, "easy_axis": "c", "direction_is_clear_of_the_k_point_error": true, "orbital_moments_μB": {"spins along c": {"Co": 0.019}, "spins along a": {"Co": 0.032}}}, "ground_state": {"method": "r²SCAN", "program": "dft", "energy_above_hull_meV_per_atom": 60, "magnetic_order": "antiferromagnetic"}, "notes_on_the_results": {"notes": ["In the calculated order, spins are parallel out to 2.58 Å, and opposed in all of the Co–Co pairs at 2.78 Å and in none at 3.50 Å. The real crystal's pattern can be another.", "Spin–orbit coupling is added to the collinear state by second variation. In r²SCAN the spin moments within atomic spheres are Co ±0.67 μB.", "The easy axis is c. Spins at right angles to it, along a, cost 0.0200 meV per magnetic atom more, so K = 0.136 MJ/m³, to within about 0.003 from the k-points and how they are summed.", "In meV per magnetic atom, the energy along a less that along c is made of +0.0176 from spin–orbit coupling in second variation with smearing, −0.0007 from removing the smearing and +0.0031 from the dipolar fields between the atoms (without a sample's shape). Half the change in each element's spin–orbit energy is Mg +0.0003, Co +0.0178, Si −0.0008. That splits what two elements cause together equally between them, and would add up to the first part if second order were exact.", "Orbital moments are means over a site's atoms, projected on orthogonalised (Löwdin) atomic orbitals, in second variation, and positive where parallel to the atom's spin.", "The dipolar part is summed over the spin density of the run without spin–orbit coupling. It leaves out each atom's field on itself, taking an atom to be all the points that lie nearest to it. With touching spheres as the atoms, it would be +0.0026 meV per magnetic atom, in place of +0.0031.", "In its projected form, r²SCAN sees the spin density only along the direction that is being tested, so a tilt of the spins away from that direction has no exchange field.", "The finest k-mesh has 3,456 points. The directions' energies are summed on it by tetrahedra, which have no smearing but converge more slowly with the k-mesh. The density, the spin and orbital moments and the elements' shares have a Gaussian smearing of 0.1 eV. The PAW data and the cutoff, of 561 eV, are the defaults of the DFT code."]}, "run_times": {"this_property": ["r²SCAN single point (8 atoms, 432 k-points, spin-polarised): 21 s on 4 vCPUs (Intel Xeon).", "NumPy and SciPy, dipolar sum over the spin density: 5 s on 4 vCPUs (Intel Xeon).", "r²SCAN single point with force-theorem magnetic anisotropy, continued from the converged state (8 atoms, 432 k-points, 3,456-point k-mesh for the non-self-consistent bands, spin-polarised): 4.3 min on 4 vCPUs (Intel Xeon).", "Together these used 19 vCPU-minutes."]}}